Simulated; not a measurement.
{"film": "amorphous In–Zn oxide (In:Zn = 1:2)", "defect": "an oxygen vacancy", "method": "Plane-wave PAW DFT in VASP 6.6.1, with the potentials In_d, Ga_d_GW, Zn, O and H, at 450 eV, in a periodic amorphous cell of about 72 metal atoms, made self-consistent at the one k-point (¼, ¼, ¼). Each run begins with a rough one in PBEsol, which in a charged cell gives a BRMIX warning, as it starts from neutral atoms. Every run is a single point at a structure that r²SCAN relaxed in our DFT code, in a cell that a learned potential had quenched. A defect's structure is a minimum from a search about one site. It needn't be the lowest there, nor its charge the stable one. The cell has one defect for about 100 O, and a uniform background cancels any charge. Its O are matched to the perfect film's by the least movement, which also names any vacant site, and a distance from the defect is from the nearest of that site and its H. r²SCAN and LAK are meta-GGAs, and HSE06 is a screened hybrid. A shift is a core electron's binding energy, as XPS sees it, less its element's mean in the perfect cell. An initial-state shift has no hole, and is that of the depth of r²SCAN's 1s level, for the metals too. A shift with the hole comes from the cost in total energy of taking an electron from one atom's O 1s, In 3d, Ga 2p or Zn 2p shell and out of the cell, while the valence electrons relax, without spin, and the atoms and the other core electrons are held. That cost less the 1s level's depth is set against its mean over eight O, or two atoms of that metal, drawn at random from the perfect cell, and the difference is added to the initial-state shift. A defect's cell is aligned with the perfect one on the levels of the half of the atoms that lie furthest from the defect. The atoms described are any hydroxyl's O, the nearest metal to any H on metal and, where electrons are trapped, the nearby metal or pair of metals whose spheres gain most s electrons in r²SCAN. Beside an H, those must also match the metals that hold the electrons in our DFT code. If that leaves no O or no metal, the most changed one is added, which is that within 4 Å whose 1s level the defect moves most, up or down. In, Ga and Zn count as bonded to O within 2.65, 2.35 and 2.5 Å, and to H within 2.45, 2.2 and 2.25, and H to O within 1.3.", "film's_making": "The film is modelled by 7 cubic, periodic and stoichiometric cells of 156 atoms, with no surface and no hydrogen of their own. A learned potential cooled each from a melt, at 10 K/ps from 1,900 to 700 K, at no pressure. 1 more of this film's cells was dropped for beginning to crystallise. r²SCAN relaxed the cells to zero pressure, though a cube keeps a shear stress of about 1 GPa, and aged them: it put a vacancy (neutral, and +2) or a proton at each O, or a hydride beside each metal atom, relaxed, undid that and relaxed again, and kept any form that was over 0.04 eV lower with no O–O or metal–metal bond. A wider search can still find lower ones. A sputtered or ALD film isn't made so, and its structure may differ.", "known_errors": "An initial-state shift can have the wrong sign beside a defect: in our first 450 or so defects, r²SCAN's hole added 0.4 to 1.0 eV at a hydroxyl, and took 0.3 to 1.0 eV from a metal with trapped electrons, 0.2 ± 0.1 from a hydride's metal and 0.1 ± 0.2 from an O beside a vacancy. Beside a charged defect that was alone, with no free carriers, the shifts would be roughly 0.2 eV higher for each positive charge and lower for each negative one, which can be 100% of them, and that isn't added. The few drawn atoms leave the zero of the shifts with a hole unsure by about 0.04 eV, or 8% of a shift of 0.5 eV. In five defects' cells, a cutoff of 600 eV or four k-points moved r²SCAN's shifts by at most 0.01 eV, or 2% of their mean size. Between gases, such shifts were within about 5% of those of PySCF with all electrons, though each metal had only two or three gases. No larger cell was tried, and no second code has repeated a film.", "lab_check": "Against hydroxyls' measured O 1s shifts in eight crystalline hydroxides and oxyhydroxides, r²SCAN's were 14% (0.16 eV) off on average, mostly too small, which passes our bar of 25%. LAK's and HSE06's were 12% off. In amorphous InGaZnO₄, ZnGa₂O₄ and ZnAl₂O₄, seven separations of O 1s from a metal's line, less the same in that metal's own oxide, were 92% (0.23 eV) off in r²SCAN, which misses that bar, though the sources themselves scatter by 0.1 to 0.3 eV. The shifts of metal–metal bonds in GaSe and InSe had the right sign and were 33% too small, but are too few for a test. No shift at a vacancy or a hydride was checked.", "series": "XPS shifts: oxygen vacancies in amorphous In–Zn oxide (In:Zn = 1:2)", "cell": {"name": "cell 6, site 130", "atoms_with_no_defect": "In24 Zn48 O84", "side_Å": 12.61, "film's_density_g/cm³": 6.17}, "charge": "+2", "metals_about_the_vacant_site_in_the_perfect_film": "Zn3", "atoms_within_4_Å_of_the_defect_or_described_below,_by_their_numbers_in_this_cell,_xyz_in_Å": "the vacant site: 0.00 0.00 0.00; Zn 49: -0.47 -0.68 1.90; Zn 63: 1.02 1.87 0.43; O 94: -0.10 -2.31 0.97; O 148: -1.43 1.36 -1.54; Zn 33: 0.00 -2.59 -0.97; O 112: 1.75 1.80 -1.27; Zn 36: -1.33 -0.29 -2.50; Zn 68: -0.03 2.49 -2.03; O 79: -2.56 -1.33 -1.45; O 127: 0.17 2.60 1.93; O 122: -2.33 -0.86 2.15; O 121: 0.72 -0.14 3.23; O 120: -0.23 -1.94 -2.84; O 146: 2.00 -2.57 -1.38; O 91: 2.86 1.75 1.27; In 22: -3.54 -1.01 0.33; Zn 26: 1.61 -2.80 1.94; O 80: 3.03 -1.48 2.08; Zn 41: 2.79 0.49 2.81", "atoms": [{"line": "O 1s of atom 79", "is": "the most changed O within 4 Å", "neighbours_(and_how_many_O_each_metal_has)": "Zn at 1.93 Å (4 O), In at 2.05 Å (5 O), In at 2.13 Å (6 O)", "from_the_defect_Å": 3.23, "in_the_perfect_film": "Zn at 1.97 Å (4 O), In at 2.09 Å (5 O), In at 2.17 Å (6 O), In at 2.28 Å (5 O)", "moved_from_there_Å": 0.11, "initial-state_shift_in_r²SCAN_eV": -0.91, "of_which_the_change_from_the_perfect_film_eV": -0.49, "shift_with_the_hole_eV": {"r²SCAN": -0.88, "LAK": -0.89, "HSE06": -0.9}}, {"line": "Zn 2p of atom 63", "is": "the most changed metal within 4 Å", "neighbours": "O at 1.85, 1.87 and 2.02 Å; nearest metal Zn at 2.75 Å", "from_the_defect_Å": 2.18, "in_the_perfect_film": "O at 1.86, 2.00, 2.02 and 2.03 Å; nearest metal Zn at 2.75 Å", "moved_from_there_Å": 0.39, "initial-state_shift_in_r²SCAN_eV": 1.62, "of_which_the_change_from_the_perfect_film_eV": 1.45, "shift_with_the_hole_eV": {"r²SCAN": 1.27, "LAK": 1.26, "HSE06": 1.41}}], "other_atoms_within_4_Å": {"columns": "the atom (and its neighbours), its distance from the defect in Å, its initial-state shift in r²SCAN, and the change in that from the perfect film, in eV", "rows": ["Zn 49 (3 O, was 4 O) 2.07 1.02 1.10", "O 94 (Zn4, was InZn4) 2.50 0.31 0.33", "O 148 (Zn3) 2.51 -0.04 0.35", "Zn 33 (4 O) 2.77 0.21 0.12", "O 112 (In2Zn2) 2.81 0.46 0.39", "Zn 36 (4 O) 2.85 0.06 0.24", "Zn 68 (4 O) 3.21 0.27 -0.03", "O 127 (In2Zn2) 3.24 0.68 0.39", "O 122 (InZn3) 3.28 0.28 0.10", "O 121 (In2Zn2) 3.31 0.59 0.28", "O 120 (InZn3) 3.45 0.27 -0.03", "O 146 (Zn4) 3.54 -0.35 -0.25", "O 91 (In2Zn2) 3.59 0.46 0.12", "In 22 (5 O) 3.69 -0.32 -0.25", "Zn 26 (4 O) 3.77 -0.13 -0.15", "O 80 (Zn4) 3.96 -0.14 -0.19", "Zn 41 (5 O) 3.99 -0.14 -0.10"]}, "initial-state_shifts_in_r²SCAN_of_the_cell's_83_O": {"mean_change_from_the_perfect_film_of_the_11_within_4_Å_eV": 0.09, "greatest_eV": {"here": 0.68, "at_the_same_sites_in_the_perfect_film": 0.61}, "number_over_+0.8_eV": {"here": 0, "at_the_same_sites_in_the_perfect_film": 0}}, "rough_addition_to_the_shifts_beside_the_defect_if_it_were_alone,_with_no_background_or_free_carriers,_as_a_point_charge_in_the_film's_calculated_static_permittivity_eV": 0.38, "mean_seconds_for_one_hole_on_16_vCPUs,_with_the_last_two_starting_from_r²SCAN's_orbitals": {"the start in PBEsol": 178, "r²SCAN": 364, "LAK": 497, "HSE06": 2039}, "run_times": ["r²SCAN ground state, with core levels and field gradients, in VASP, 2 runs (155 to 156 atoms): 397 to 497 s each on 16 vCPUs (AMD EPYC).", "single points with a core hole in r²SCAN, then LAK, then HSE06, in VASP, 2 runs (155 atoms): 2,503 to 3,654 s each on 16 vCPUs (AMD EPYC).", "LAK ground state, with core levels and field gradients, in VASP (155 atoms): 628 s on 16 vCPUs (AMD EPYC).", "HSE06 ground state, with core levels and field gradients, in VASP (155 atoms): 2,031 s on 16 vCPUs (Intel Xeon)."]}